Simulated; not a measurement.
{"formula": "Ba3Al2Bi4", "space_group": "C2/c", "property": "band gap under pressure", "method": {"name": "r²SCAN+rVV10, from cells of slightly less and more volume with the shape and atoms relaxed, at 0 K", "program": "dft", "known_error": "In our tests of r²SCAN on nine mostly stiff crystals without moments, the gap's dE/d ln V was on average 1.0 eV from the measured one and its dE/dP 7 meV per GPa, though a soft crystal's error per GPa can be many times that."}, "notes": ["The remaining notes are on the crystal's structure and ground state.", "The ground state's two gaps alone don't show whether spin–orbit coupling has inverted the bands.", "Without spin–orbit coupling, the gap in r²SCAN+rVV10 of a compound of Pb, Bi or Po can be far wider than the real one, as it is in PbTe and Bi₂Te₃.", "With spin–orbit coupling a gap in r²SCAN+rVV10 is usually too narrow, unless the bands are inverted, so it needn't be nearer the real one than the gap without."], "caution": "Some of these results are doubtful; see the notes after them.", "values": {"gap_slope_with_pressure_meV_per_GPa": null, "gap_slope_with_log_volume_eV": null, "least_direct_gap_slope_with_log_volume_eV": null, "hydrostatic_bulk_modulus_GPa": 31.7}, "structure": {"cell": {"a": 15.232, "b": 11.763, "c": 7.589, "beta": 90.78}, "sites": [["Ba", "4e", 0, 0.0995, 0.25], ["Ba", "8f", 0.125, 0.3744, 0.5438], ["Al", "8f", 0.2057, 0.1227, 0.9296], ["Bi", "8f", 0.1155, 0.3228, 0.029], ["Bi", "8f", 0.1589, 0.0838, 0.5816]], "relaxed_in": "r²SCAN+rVV10", "starting_structure": "a guess, made by putting other elements into a known structure and scaling its cell"}, "ground_state": {"method": "r²SCAN+rVV10", "program": "dft", "energy_above_hull_meV_per_atom": 30, "band_gap_eV": 0.68, "band_gap_with_spin_orbit_eV": 0.27, "magnetic_order": "none"}, "notes_on_the_results": {"notes": ["With 2% less and more volume (steps of 0.02 in ln V), and the shape and atoms relaxed, the pressure changes by +0.66 and −0.61 GPa, which is a bulk modulus of 31.7 GPa. Each 1% of volume changes a by 0.30%, b by 0.27% and c by 0.44%, and the angles too.", "The r²SCAN+rVV10 gap changes by −9 meV when squeezed and by 0 meV when stretched. Those make no single slope. The squeezed side alone gives a dE/d ln V of 0.44 eV and the stretched side 0.02, and neither counts as a result.", "The least direct gap changes by −9 meV when squeezed and by 0 meV when stretched. Those make no single slope. The squeezed side alone gives a dE/d ln V of 0.44 eV and the stretched side 0.02, and neither counts as a result.", "Spin–orbit coupling more than halves the gap in r²SCAN+rVV10, so these values, which leave it out, may be far off."]}, "run_times": {"this_property": ["r²SCAN+rVV10 relaxation in a fixed cell, 7 runs (18 atoms, 72 k-points): from 14 s (1 step) to 50 s (4 steps) on 16 vCPUs (AMD EPYC), summing to 3.4 min.", "r²SCAN+rVV10 single point with band energies, 3 runs (18 atoms, 32 k-points, bands at 40 k-points): 11 to 18 s each on 16 vCPUs (AMD EPYC), summing to 40 s.", "Together these used 65 vCPU-minutes."]}}